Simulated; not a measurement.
{"formula": "Sr2UNpS6", "space_group": "P2_1/c", "property": "magnetic ordering temperature, exchange couplings and magnons", "method": {"name": "r²SCAN+rVV10 fit to collinear orders' energies, with a classical Monte Carlo", "program": "The DFT code and UppASD 6.0.2", "known_error": "Our tests had too few crystals with such spins to give its error."}, "notes": ["The couplings are from the energies of collinear orders, with the relaxed crystal held. 21 runs were made, in cells of up to 40 atoms. The k-meshes have 18 to 36 points.", "The Curie–Weiss temperature is much rougher than an ordering temperature, and can have the wrong sign where couplings compete.", "The remaining notes are on the crystal's structure and ground state.", "A partly filled 5f shell has several states in r²SCAN, and a calculation can end in one that is up to 0.1 eV per atom above the lowest, with another gap and another ranking of the magnetic orders.", "The ground state's moments on uranium and neptunium are the spins alone, without the orbital moments that spin–orbit coupling brings. The real moments on uranium and neptunium, and their order, may be quite different, or they may vanish.", "r²SCAN puts the filled 5f levels of uranium and neptunium too high and the empty ones too low, so the real gap may be much wider than r²SCAN's.", "r²SCAN+rVV10 can choose the wrong magnetic order, or give one to a crystal that really has none."], "caution": "Some of these results are doubtful; see the notes after them.", "structure": {"cell": {"a": 6.912, "b": 7.464, "c": 12.26, "beta": 124.25}, "sites": [["Sr", "4e", 0.2216, 0.0819, 0.7493], ["U", "2a", 0, 0, 0], ["Np", "2d", 0.5, 0, 0.5], ["S", "4e", 0.1259, 0.1927, 0.4389], ["S", "4e", 0.2516, 0.6934, 0.4381], ["S", "4e", 0.3689, 0.0404, 0.25]], "relaxed_in": "r²SCAN+rVV10", "starting_structure": "a calculated one from the Alexandria database"}, "values": {"curie_temperature_K": null}, "ground_state": {"method": "r²SCAN+rVV10", "program": "dft", "energy_above_hull_meV_per_atom": 39, "magnetic_order": "ferromagnetic"}, "notes_on_the_results": {"notes": ["The fit is too poor for any of the figures below to be given as a value. Such a misfit comes from couplings of more than two spins, from orbitals that are filled differently in different orders, or from longer couplings than could be fitted.", "They are fitted to E = −Σ J e·e over pairs of unit vectors, so a positive J favours parallel spins. There are 7 couplings, out to 7.2 Å, which take in those of longer bonds. Of the couplings, 5 are too small to tell from none, and taken as none. The fit has no separate term for 2 bonds within that reach, the shortest at 7.18 Å, so their couplings are either missing or taken in by others. The fit misses the energies by 3.0 meV per spin, where those energies span 32 meV per spin. The spins are U 2.0 and Np 3.0 μB, by the orders' net moments. Spin–orbit coupling is left out, and the functional describes the f moments of Np and U badly, so what follows may be far from the truth.", "The chief couplings in meV, each with the first atom's number of such neighbours: U–Np +3.8 (2 at 5.07 Å), +12.1 (2 at 5.09 Å).", "All of one atom's couplings add up to: U +31.8, Np +31.8 meV.", "In the model this order is stable against every small turn, so no spiral, canting or other order lies lower.", "In a classical Monte Carlo (UppASD) it orders at 72 K, against 123 K in mean field. The Curie–Weiss temperature is +114 K for these classical spins.", "Magnons, by UppASD's linear spin-wave theory without anisotropy: their band is 53 meV wide, and the stiffness D of ħω = Dq² is 107 meV Å², the geometric mean of three principal values that run from 78 to 130. That is an exchange stiffness A of 0.82 pJ/m.", "With the same couplings, quantum spins that all had one S would have mean-field and Curie–Weiss temperatures (S + 1)/S times as large as these classical ones. But the model's moments differ in size, and if the real spins do too, no such factor holds."]}, "run_times": {"this_property": ["r²SCAN+rVV10 single point, 21 runs (spin-polarised): from 6.5 min (20 atoms, 36 k-points) to 63 min (40 atoms, 24 k-points) on 16 vCPUs, summing to 8.9 h.", "UppASD, classical Heisenberg Monte Carlo temperature scan with the model's ground state and spin waves (4 spins and 8 couplings per cell, supercells of some thousands of spins): 16 s on 16 vCPUs (Intel Xeon).", "Together these used 142 vCPU-hours."]}}